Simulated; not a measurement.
{"formula": "Cs3Nb2Br9", "space_group": "P6_3/mmc", "property": "band gap and magnetic moments under pressure", "method": {"name": "r²SCAN+rVV10, from cells of slightly less and more volume with the shape and atoms relaxed, at 0 K", "program": "dft", "known_error": "In our tests of r²SCAN on nine mostly stiff crystals without moments, the gap's dE/d ln V was on average 1.0 eV from the measured one and its dE/dP 7 meV per GPa, though a soft crystal's error per GPa can be many times that, and those tests say nothing of a magnet's slopes."}, "notes": ["The remaining notes are on the crystal's structure and ground state.", "Without a U, the gap in r²SCAN+rVV10 of a compound with moments on an open d shell can be several times too narrow.", "r²SCAN+rVV10 can choose the wrong magnetic order, or give one to a crystal that really has none."], "caution": "Some of these results are doubtful; see the notes after them.", "values": {"gap_slope_with_pressure_meV_per_GPa": -31.0, "gap_slope_with_log_volume_eV": 0.5, "least_direct_gap_slope_with_log_volume_eV": 0.42, "log_moment_slope_with_log_volume": 0.13, "hydrostatic_bulk_modulus_GPa": 16.2}, "structure": {"cell": {"a": 7.697, "c": 18.062}, "sites": [["Cs", "2b", 0, 0, 0.25], ["Cs", "4f", "1/3", "2/3", 0.0736], ["Nb", "4f", "1/3", "2/3", 0.6754], ["Br", "6h", 0.493, 0.986, 0.25], ["Br", "12k", 0.1728, 0.3456, 0.5929]], "relaxed_in": "r²SCAN+rVV10", "starting_structure": "a calculated one from the Materials Cloud three-dimensional crystals database, as copied in the data set Massive Atomic Diversity"}, "ground_state": {"method": "r²SCAN+rVV10", "program": "dft", "energy_above_hull_meV_per_atom": 0, "band_gap_eV": 0.71, "magnetic_order": "antiferromagnetic"}, "notes_on_the_results": {"notes": ["With 2% less and more volume (steps of 0.02 in ln V), and the shape and atoms relaxed, in the same magnetic order, the pressure changes by +0.35 and −0.30 GPa, which is a bulk modulus of 16.2 GPa. Each 1% of volume changes a by 0.34% and c by 0.32%.", "The r²SCAN+rVV10 gap changes by −11 meV when squeezed and by +9 meV when stretched, so dE/d ln V is 0.50 eV and dE/dP is −31.0 meV per GPa.", "The least direct gap changes by −9 meV when squeezed and by +8 meV when stretched, so its dE/d ln V is 0.42 eV and its dE/dP is −25.6 meV per GPa.", "The integral of the spin density's size, which is 0.15 μB per atom, changes by −0.27% when squeezed and by +0.24% when stretched, so d ln m/d ln V is 0.13.", "A slope of under 1 eV in the volume is within the method's error, so even its sign is unsure."]}, "run_times": {"this_property": ["r²SCAN+rVV10 relaxation in a fixed cell, 6 runs (56 atoms, 30 k-points, spin-polarised): from 2.9 min (3 steps) to 5.2 min (5 steps) on 16 vCPUs (AMD EPYC), summing to 25 min.", "r²SCAN+rVV10 single point with band energies, 3 runs (56 atoms, 30 k-points, bands at 23 k-points, spin-polarised): 76 s to 1.8 min each on 16 vCPUs (AMD EPYC), summing to 4.5 min.", "Together these used 8.0 vCPU-hours."]}}